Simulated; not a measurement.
{"formula": "Nb2AlC", "space_group": "P6_3/mmc", "property": "sound speeds, the Debye temperature, and rough estimates of the thermal conductivity", "method": {"name": "Christoffel's equation for sound, starting from the crystal as relaxed in revTPSS", "program": "VASP 6.6.1", "run_in": "revTPSS", "by_quantity": ["Debye temperature, longitudinal speed of sound, transverse speed of sound: revTPSS, from the elastic constants"], "in_general": "The elastic constants, from strained cells in the ground state's own method, give the speeds and the Debye temperature. Cahill's model gives the conductivity of a glass, and Slack's formula a rough one for the crystal, with no scattering calculated and the anharmonicity guessed from Poisson's ratio. In our test on 51 measured crystals, with r²SCAN's elastic constants, Slack's was typically off by a factor of 2.6, either way. The ground state's own program gives the stresses. Our own scripts fit the elastic constants to them, and apply the published formulas."}, "structure": {"cell": {"a": 3.095, "c": 13.908}, "sites": [["Nb", "4f", "1/3", "2/3", 0.5895], ["Al", "2c", "1/3", "2/3", 0.25], ["C", "2a", 0, 0, 0]], "relaxed_in": "revTPSS", "starting_structure": "a calculated one from the Materials Project"}, "values": {"longitudinal_sound_speed_of_a_polycrystal_in_km/s": 7.34, "shear_sound_speed_of_a_polycrystal_in_km/s": 4.34, "Debye_mean_of_the_sound_speeds_in_km/s": 4.8, "highest_sound_speed_in_any_direction_in_km/s": 7.59, "lowest_sound_speed_in_any_direction_in_km/s": 3.88, "acoustic_impedance_of_a_polycrystal_in_MRayl": 47.5, "Debye_temperature_from_the_elastic_constants_in_K": 587, "least_lattice_thermal_conductivity_at_300_K_by_Cahill's_model_in_W/(m_K)": 1.21, "lattice_thermal_conductivity_at_300_K_by_Slack's_formula_in_W/(m_K)": null}, "notes_on_the_results": {"notes": ["Sound, from the elastic constants by VASP's revTPSS: in a polycrystal 7.34 km/s lengthwise and 4.34 in shear, from a bulk modulus of 186 GPa, a shear modulus of 122 GPa and a density of 6.47 g/cm³. Its acoustic impedance is 47.5 MRayl.", "The three waves' speeds in km/s are 7.15, 4.81 and 4.22 along a; 6.92, 4.81 and 4.81 along c. Over all directions they range from 3.88 to 7.59.", "Debye temperature: 587 K, from a mean speed of 4.80 km/s, which is over the single crystal's directions and weights the slowest waves most.", "Cahill's model gives 1.21 W/(m K) at 300 K for the conductivity that its lattice would have as a glass, which is roughly the least that it could have.", "In revTPSS it is a metal, whose electrons carry and scatter heat, so Slack's estimate is left out."]}, "run_times": {"this_calculation": ["The learned potential PET-OMat, finite-difference Hessian to precondition DFT's relaxation, 4 runs (8 atoms): 7 to 9 s each on 4 vCPUs (AMD EPYC), summing to 34 s.", "VASP, revTPSS relaxation in a fixed cell for the elastic constants, 2 runs (8 atoms, 2,420 k-points): 5.8 min (2 steps) and 7.0 min (3 steps) on 16 vCPUs (Intel Xeon).", "VASP, revTPSS relaxation in a fixed cell for the elastic constants, 2 runs (8 atoms, 2,420 k-points, 3 steps): 14 to 19 min each on 32 vCPUs (Intel Xeon).", "Together these used 21 vCPU-hours."]}}